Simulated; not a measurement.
{"formula": "TaV5W6", "space_group": "Immm", "property": "orbital make-up of the electronic states", "method": {"name": "r²SCAN, with Löwdin's projections of the states", "program": "our DFT code", "known_error": "In our tests on 61 crystals, our DFT code and VASP agreed within 0.05 eV on a centre and 1 point on a share nine times in ten, but another choice of orbitals often changes a share by 10 to 60% of itself, and typically moves a centre by 0.1 eV, or by 0.3 for an early metal's d and 0.7 for a metal's p."}, "notes": ["Our DFT code projects the states on free atoms' orbitals, made orthogonal by Löwdin's method, and our own script averages over energy, so counts and shares are approximate.", "A shell's centre is the mean energy of the middle 80% of its filled states, over all its element's atoms, and its marks are the means around their 10% and 90% points. Its count includes its share of the bonds, so a formally empty shell has one too.", "Energies are from the Fermi level, and states are counted down to −17 eV. A shell may have gaps between its marks, so its centre is a mean and needn't be a level. Weight in a distant band can pull a mark far out, and the centre too.", "Densities of states are of both spins, and are converged to about 5%, except beside narrow peaks and in dips. Those at the Fermi level are averaged over about 0.1 eV, so beside a steep edge they take in its tail.", "The rest of the states lies in shells that aren't named, such as most elements' outer s, or in no orbital, as between the atoms. Most metals' empty p shells aren't projected on, so their neighbours' counts and shares take in part of that weight.", "These states are calculated without spin–orbit coupling, which would split Ta 5d and W 5d."], "values": {"filled_shells": {"Ta 5d": {"electrons_per_atom": 4.1, "centre_eV": -2.33, "lower_mark_eV": -4.4, "upper_mark_eV": -0.5}, "V 3d": {"electrons_per_atom": 3.9, "centre_eV": -1.57, "lower_mark_eV": -3.7, "upper_mark_eV": -0.3}, "W 5d": {"electrons_per_atom": 5.0, "centre_eV": -2.16, "lower_mark_eV": -4.1, "upper_mark_eV": -0.5}}, "states_at_the_fermi_level_per_eV_per_atom": 0.82, "mean_states_per_eV_per_atom_in_ranges_from_the_fermi_level": {"−1.5 to 0 eV": 1.38, "−0.3 to 0 eV": 1.06, "0 to 0.3 eV": 0.57, "0 to 1.5 eV": 0.47}, "shares_at_the_fermi_level_percent": {"V 3d": 42, "W 5d": 38, "Ta 5d": 5, "the rest": 15}, "states_at_the_fermi_level_per_eV_per_atom_of_its_element": {"Ta 5d": 0.48, "V 3d": 0.82, "W 5d": 0.62}}, "structure": {"cell": {"a": 4.39, "b": 6.199, "c": 13.092}, "sites": [["Ta", "2a", 0, 0, 0], ["V", "2d", 0.5, 0, 0.5], ["V", "4i", 0, 0, 0.3328], ["V", "4j", 0.5, 0, 0.1676], ["W", "4h", 0, 0.2428, 0.5], ["W", "8l", 0, 0.2537, 0.1696]], "relaxed_in": "r²SCAN", "starting_structure": "a calculated one from the Alexandria database"}, "ground_state": {"method": "r²SCAN", "program": "our DFT code", "energy_above_hull_meV_per_atom": 54, "magnetic_order": "none"}, "notes_on_the_results": {"notes": ["Within 1.5 eV of the Fermi level the density of states, per eV and atom and averaged over about 0.1 eV, is highest (1.79) at −0.65 eV. It stays above half of that from −2.38 to −0.03 eV, which reaches beyond those 1.5 eV. Within 1.5 eV of the Fermi level it is lowest (0.36) at +0.75 eV."]}, "run_times": {"this_property": ["Our DFT code, r²SCAN single point with density of states (12 atoms, 9×9×9 k-mesh, 16×16×16 k-mesh for the density of states): 1.7 min on 16 vCPUs (Intel Xeon)."]}}